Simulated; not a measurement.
{"formula": "TeSe", "space_group": "P1", "property": "Pockels effect", "method": {"name": "r²SCAN perturbation theory for χ⁽²⁾, the Raman tensors and the Born charges, and r²SCAN+rVV10 finite displacements for the vibrations at Γ, in a clamped cell at 0 K and at low optical frequency", "program": "The DFT code, with our own scripts for combining those by Veithen, Gonze and Ghosez's formula", "known_error": "In our tests on three crystals whose gaps in r²SCAN are under 1.5 eV, CdSe's r was 0.9 times the measured one, GaAs's 1.4 times, and CuCl's had the wrong sign."}, "notes": ["r is in Voigt's notation, with x along a and z along c. Symmetry gives the entries that aren't listed, and all change sign in the inverted crystal.", "Each largest value is over all polarisations of the light and directions of the field. The field's sense, which isn't given, is the one that makes r positive, and its parts' signs follow that.", "A field E changes the refractive index n by −n³rE/2.", "The electrons' and the ions' parts are given for the six largest entries only.", "The values leave out spin–orbit coupling.", "The remaining notes are on the crystal's structure and ground state.", "Without spin–orbit coupling, a narrow gap in r²SCAN+rVV10 of a compound of Sb, Te, Hg or Tl can be too wide as well as too narrow.", "With spin–orbit coupling a gap in r²SCAN+rVV10 is usually too narrow, so it needn't be nearer the real one than the gap without."], "structure": {"cell": {"a": 4.314, "b": 4.361, "c": 10.986, "alpha": 89.07, "beta": 89.46, "gamma": 61.12}, "sites": [["Te", "1a", 0, 0, 0], ["Te", "1a", 0.0043, 0.9924, 0.5149], ["Te", "1a", 0.7362, 0.7229, 0.336], ["Se", "1a", 0.5047, 0.2229, 0.1666], ["Se", "1a", 0.504, 0.23, 0.6816], ["Se", "1a", 0.7339, 0.7725, 0.8357]], "relaxed_in": "r²SCAN+rVV10", "starting_structure": "a calculated one from the Materials Project"}, "values": {"largest_r_pm_per_V": 17.7, "largest_n3r_pm_per_V": 1099, "largest_n3r_over_the_permittivity_along_the_field_pm_per_V": 47.4, "of_the_largest_r": {"light_polarised": "at θ = 88° from z and φ = 175° from x", "field": "at θ = 81° from z and φ = −179° from x", "electrons_part_pm_per_V": 7.72, "ions_part_pm_per_V": 9.95, "clamped_permittivity_along_the_field": 24.2, "vibrations_that_give_most": [{"frequency_cm-1": 111, "part_pm_per_V": 3.4, "kinetic_energy": "73% on Se and 27% on Te"}, {"frequency_cm-1": 99, "part_pm_per_V": 2.69, "kinetic_energy": "81% on Te and 19% on Se"}, {"frequency_cm-1": 108, "part_pm_per_V": 2.35, "kinetic_energy": "58% on Se and 42% on Te"}]}, "of_the_largest_n3r": {"light_polarised": "at θ = 80° from z and φ = 175° from x", "field": "at θ = 79° from z and φ = 180° from x", "refractive_index": 3.99, "r_pm_per_V": 17.3, "electrons_part_pm_per_V": 7.37, "ions_part_pm_per_V": 9.93, "vibrations_that_give_most": [{"frequency_cm-1": 111, "part_pm_per_V": 3.22, "kinetic_energy": "73% on Se and 27% on Te"}, {"frequency_cm-1": 99, "part_pm_per_V": 2.77, "kinetic_energy": "81% on Te and 19% on Se"}]}, "of_the_largest_n3r_over_the_permittivity": {"light_polarised": "at θ = 80° from z and φ = −176° from x", "field": "at θ = 88° from z and φ = 161° from x", "refractive_index": 3.996, "r_pm_per_V": 16.5, "electrons_part_pm_per_V": 7.37, "ions_part_pm_per_V": 9.17, "clamped_permittivity_along_the_field": 22.2, "vibrations_that_give_most": [{"frequency_cm-1": 111, "part_pm_per_V": 2.94, "kinetic_energy": "73% on Se and 27% on Te"}, {"frequency_cm-1": 108, "part_pm_per_V": 2.51, "kinetic_energy": "58% on Se and 42% on Te"}]}, "r_pm_per_V": {"r11": -17.4, "r62": 8.28, "r21": 6.57, "r22": 4.63, "r63": -3.69, "r23": -2.36, "r53": -2.28, "r13": 2.04, "r31": -2.04, "r43": 1.97, "r61": 1.58, "r12": 1.32, "r32": 1.14, "r41": -1.11, "r33": -0.14, "r52": 0.1, "r51": -0.06, "r42": 0.06}, "electrons_parts_pm_per_V": {"r11": -7.89, "r62": 6.09, "r21": 5.84, "r22": 0.86, "r63": -1.05, "r23": -0.04}, "ions_parts_pm_per_V": {"r11": -9.49, "r62": 2.2, "r21": 0.73, "r22": 3.77, "r63": -2.64, "r23": -2.32}, "refractive_indices_for_light_polarised": {"at θ = 73° from z and φ = 49° from x": 3.916, "at θ = 84° from z and φ = 141° from x": 3.952, "at θ = 18° from z and φ = −111° from x": 4.921}}, "ground_state": {"method": "r²SCAN+rVV10", "program": "dft", "energy_above_hull_meV_per_atom": 2, "magnetic_order": "none"}, "notes_on_the_results": {"notes": ["The electrons' response keeps r²SCAN's own gap, which is about 0.7 eV on its k-mesh, though a mesh can miss the band edges. The cell is clamped, as above its acoustic resonances, so the part that a piezoelectric strain adds is left out."]}, "run_times": {"this_property": ["r²SCAN DFPT Raman tensors and χ⁽²⁾ with their ground state (6 atoms, 108 k-points, 700-point k-mesh for the density and further k-points of its own for the field's response): 18 min on 16 vCPUs (AMD EPYC).", "r²SCAN+rVV10 finite-difference Γ-point phonons with their ground state (6 atoms, 252 k-points): 3.7 min on 16 vCPUs (AMD EPYC).", "r²SCAN DFPT permittivity and Born charges with their ground state (6 atoms, 252 k-points, 252-point k-mesh for the density and further k-points of its own for the field's response): 2.3 min on 16 vCPUs (AMD EPYC).", "Together these used 6.5 vCPU-hours."]}}